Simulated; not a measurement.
{"material": "amorphous Ta₀.₉Ge₀.₁O₂.₄₅ on GaN", "family": "amorphous insulators on GaN and silicon carbide", "design": {"channel": "GaN", "host": "Ta", "guest": "Ge", "share": 0.1, "nitrogen": 0}, "what": "one cell of amorphous Ta₀.₉Ge₀.₁O₂.₄₅", "formula": "Ta26Ge3O71", "method": "Quenched from the melt with the learned potential PET-MAD, which also gave the vibrations, and relaxed with its cell in r²SCAN (our DFT code). The gap with vibrations is from one snapshot, so its difference from the gap at rest is noisy. A gap is at Γ. It passes over one filled level for every 20 anions, and up to as many empty ones that are spread over fewer than ten atoms. The optical permittivity is from r²SCAN in VASP.", "check_against_measurements": {"summary": "Barriers for holes were compared with 18 photoemission values from three groups, mostly of simple oxides on GaN. A change of insulator within one group's values was 0.63 eV off, against 1.03 eV for predicting no change, but among the metal oxides alone it was hardly better than predicting no change. Barriers for electrons failed the same check (1.6 eV off, no better than no change), and oxynitrides, the interface's own dipole and the other properties are unchecked.", "properties": {"barrier for holes": {"bar": "missed, with an error in a change of 0.63 eV, where 0.5 was allowed and predicting no change gives 1.03", "least_change_taken_as_resolved": "0.65 eV"}}, "failed": {"barrier for electrons": "an error in a change of 1.63 eV, against a bar of 0.50 and 1.60 for predicting no change"}}, "known_limit": "Against 12 measured cases on GaN and SiC, ten of this method's conduction edges were within about 0.8 eV, as often high as low. MgO's was about 3 eV too low, and that of an oxide of Al and Ti 1.5 eV too high. So a change in the barrier for electrons between insulators was no better than predicting none.", "caveats": ["By our own rule, a cell is partly crystallised if its cations' strongest Bragg peak is over half a perfect crystal's. Glassy ones have 0.15 to 0.4 of it, and some lie between.", "The hybrid's gaps of these glasses can miss those of real films by about 2 eV either way. Silica's is 9.9 eV against a measured 8.9 (Afanas'ev and Stesmans, 2000), and MgO's barriers on GaN are 2.3 eV for holes and 0.1 for electrons, against a measured 1.2 and 2.8 (Supardan and colleagues, 2019)."], "quench_ps": 13.8, "partly_crystallised": false, "density_g_cm3": 6.188, "optical_permittivity_zz": 3.697, "gap_ev": {"r2scan": 4.226, "hse06": 5.3, "dielectric_dependent_pbe0": 6.26, "dielectric_dependent_pbe0_with_vibrations": 5.837}, "cations": {"Ge": {"anions_around": 4.0, "median_bond_angstrom": 1.745}, "Ta": {"anions_around": 5.385, "median_bond_angstrom": 1.93}}, "largest_force_left_ev_angstrom": 0.058, "structure_from_learned_potential": {"lattice_angstrom": [[11.778, 0.0, 0.0], [0.0, 11.778, 0.0], [0.0, 0.0, 11.778]], "sites_fractional": [["Ge", 0.6981, 0.4172, 0.6685], ["O", 0.8301, 0.4266, 0.7443], ["O", 0.7471, 0.4032, 0.5307], ["O", 0.5582, 0.3088, 0.1434], ["Ta", 0.0725, 0.8717, 0.449], ["Ta", 0.6075, 0.7844, 0.1362], ["Ta", 0.6965, 0.241, 0.1921], ["Ta", 0.4835, 0.7527, 0.5241], ["O", 0.4945, 0.2677, 0.9001], ["O", 0.8889, 0.5535, 0.1347], ["O", 0.6423, 0.7513, 0.5331], ["Ta", 0.9657, 0.4694, 0.8068], ["O", 0.8288, 0.8144, 0.9465], ["O", 0.6213, 0.5251, 0.7342], ["O", 0.4754, 0.5858, 0.5684], ["Ta", 0.7968, 0.9953, 0.0258], ["Ta", 0.9387, 0.3951, 0.0894], ["O", 0.6996, 0.9428, 0.4114], ["Ta", 0.2293, 0.4238, 0.1713], ["O", 0.6125, 0.1139, 0.2566], ["O", 0.2523, 0.6011, 0.6888], ["O", 0.1247, 0.3889, 0.3112], ["O", 0.3712, 0.4483, 0.278], ["O", 0.1576, 0.5266, 0.4951], ["O", 0.9752, 0.8805, 0.8011], ["Ta", 0.0964, 0.203, 0.2757], ["O", 0.4076, 0.079, 0.3867], ["O", 0.8223, 0.7382, 0.3861], ["Ta", 0.7816, 0.839, 0.5017], ["Ta", 0.8038, 0.8636, 0.7803], ["Ge", 0.0513, 0.4562, 0.4185], ["O", 0.2144, 0.2654, 0.1705], ["O", 0.7745, 0.0064, 0.862], ["O", 0.3887, 0.2161, 0.5883], ["Ta", 0.883, 0.6763, 0.0158], ["Ta", 0.5549, 0.004, 0.3589], ["O", 0.9386, 0.5258, 0.3534], ["Ta", 0.4858, 0.3714, 0.0151], ["O", 0.8481, 0.7869, 0.6442], ["O", 0.0864, 0.058, 0.2142], ["Ta", 0.3801, 0.6049, 0.2733], ["O", 0.8139, 0.1847, 0.5862], ["O", 0.9694, 0.2085, 0.3819], ["O", 0.4815, 0.8975, 0.4697], ["O", 0.2188, 0.8996, 0.8067], ["O", 0.3361, 0.4181, 0.0442], ["Ta", 0.6694, 0.1118, 0.6345], ["O", 0.2089, 0.1974, 0.3914], ["O", 0.5633, 0.4942, 0.9685], ["O", 0.9914, 0.76, 0.0975], ["O", 0.9773, 0.5939, 0.9127], ["O", 0.5013, 0.6631, 0.1908], ["Ta", 0.0857, 0.9541, 0.8859], ["O", 0.3828, 0.6966, 0.4053], ["O", 0.9312, 0.928, 0.482], ["Ta", 0.1207, 0.6419, 0.5991], ["Ta", 0.4059, 0.5567, 0.7041], ["O", 0.5666, 0.733, 0.9927], ["O", 0.7607, 0.1406, 0.0808], ["O", 0.0094, 0.5844, 0.692], ["O", 0.7577, 0.274, 0.3375], ["O", 0.7572, 0.5957, 0.9385], ["O", 0.0867, 0.1098, 0.8365], ["O", 0.3036, 0.2135, 0.8031], ["O", 0.3255, 0.0078, 0.6245], ["O", 0.399, 0.7843, 0.66], ["Ta", 0.0277, 0.9159, 0.1474], ["O", 0.6957, 0.5386, 0.3145], ["Ta", 0.8522, 0.285, 0.4698], ["Ge", 0.283, 0.8796, 0.6752], ["O", 0.5386, 0.8849, 0.2477], ["Ta", 0.4532, 0.2399, 0.7322], ["O", 0.0902, 0.3735, 0.7642], ["Ta", 0.6169, 0.633, 0.8725], ["O", 0.1796, 0.988, 0.4606], ["O", 0.6241, 0.286, 0.6889], ["O", 0.9416, 0.3674, 0.9346], ["Ta", 0.2944, 0.1093, 0.4941], ["O", 0.2456, 0.6053, 0.1972], ["O", 0.9846, 0.2671, 0.1642], ["O", 0.7318, 0.9626, 0.6496], ["O", 0.4537, 0.6356, 0.8294], ["O", 0.0371, 0.7132, 0.4815], ["O", 0.6006, 0.1092, 0.5011], ["O", 0.753, 0.7169, 0.1563], ["O", 0.6778, 0.7623, 0.7922], ["O", 0.9774, 0.3778, 0.5203], ["O", 0.145, 0.9066, 0.0275], ["Ta", 0.1564, 0.225, 0.7533], ["O", 0.7823, 0.3608, 0.1217], ["O", 0.0739, 0.8503, 0.2926], ["Ta", 0.8191, 0.6114, 0.2845], ["O", 0.9652, 0.0033, 0.9965], ["O", 0.4132, 0.4022, 0.7296], ["O", 0.1611, 0.1803, 0.6097], ["O", 0.5409, 0.1016, 0.7339], ["O", 0.6606, 0.9216, 0.0658], ["O", 0.0945, 0.4578, 0.0936], ["O", 0.8702, 0.9406, 0.1674], ["O", 0.1741, 0.8077, 0.5963]]}, "structure_after_r2scan": {"lattice_angstrom": [[11.394, 0.159, 0.1], [0.159, 11.907, -0.214], [0.1, -0.214, 11.991]], "sites_fractional": [["Ge", 0.6954, 0.4099, 0.6629], ["O", 0.8289, 0.4094, 0.7334], ["O", 0.7351, 0.4025, 0.5237], ["O", 0.5563, 0.307, 0.135], ["Ta", 0.0799, 0.8636, 0.4444], ["Ta", 0.6039, 0.7884, 0.1377], ["Ta", 0.6882, 0.2361, 0.199], ["Ta", 0.4863, 0.7525, 0.5243], ["O", 0.4899, 0.2794, 0.8946], ["O", 0.8741, 0.557, 0.1243], ["O", 0.6496, 0.7519, 0.5377], ["Ta", 0.9435, 0.4835, 0.8152], ["O", 0.8323, 0.8057, 0.9461], ["O", 0.6157, 0.522, 0.7259], ["O", 0.4788, 0.5878, 0.5643], ["Ta", 0.791, 0.9915, 0.0294], ["Ta", 0.9402, 0.394, 0.0938], ["O", 0.704, 0.938, 0.4177], ["Ta", 0.2361, 0.4234, 0.1788], ["O", 0.6106, 0.1079, 0.2617], ["O", 0.2532, 0.6066, 0.6845], ["O", 0.129, 0.3885, 0.3138], ["O", 0.3844, 0.4537, 0.272], ["O", 0.1473, 0.5205, 0.5045], ["O", 0.9821, 0.8779, 0.8057], ["Ta", 0.1014, 0.2045, 0.2665], ["O", 0.4042, 0.0775, 0.3938], ["O", 0.8304, 0.7339, 0.3876], ["Ta", 0.7889, 0.8371, 0.505], ["Ta", 0.8077, 0.8593, 0.7823], ["Ge", 0.0439, 0.4565, 0.418], ["O", 0.2332, 0.2666, 0.1742], ["O", 0.7717, 0.9986, 0.869], ["O", 0.3812, 0.2156, 0.5898], ["Ta", 0.9009, 0.6751, 0.0126], ["Ta", 0.5554, 0.0035, 0.3662], ["O", 0.9295, 0.5162, 0.3417], ["Ta", 0.4948, 0.3804, 0.0106], ["O", 0.8604, 0.7881, 0.6435], ["O", 0.0937, 0.0562, 0.2123], ["Ta", 0.3816, 0.61, 0.2733], ["O", 0.815, 0.1829, 0.5798], ["O", 0.9608, 0.217, 0.3587], ["O", 0.481, 0.8932, 0.4697], ["O", 0.2283, 0.9027, 0.8102], ["O", 0.3424, 0.4321, 0.048], ["Ta", 0.6709, 0.1101, 0.6361], ["O", 0.1999, 0.1921, 0.3935], ["O", 0.5871, 0.4927, 0.9631], ["O", 0.0007, 0.7576, 0.098], ["O", 0.0107, 0.5992, 0.9198], ["O", 0.4852, 0.6762, 0.1752], ["Ta", 0.0892, 0.9569, 0.8895], ["O", 0.3824, 0.6966, 0.4072], ["O", 0.9372, 0.9267, 0.4836], ["Ta", 0.1132, 0.6425, 0.6055], ["Ta", 0.4142, 0.5603, 0.7007], ["O", 0.594, 0.7195, 0.9921], ["O", 0.7565, 0.1389, 0.0831], ["O", 0.9974, 0.5863, 0.6975], ["O", 0.7335, 0.2676, 0.348], ["O", 0.7969, 0.5815, 0.8879], ["O", 0.0808, 0.109, 0.8397], ["O", 0.2913, 0.2273, 0.8009], ["O", 0.3189, 0.0109, 0.6277], ["O", 0.4039, 0.7886, 0.6608], ["Ta", 0.0329, 0.9173, 0.1473], ["O", 0.6732, 0.5616, 0.3141], ["Ta", 0.8433, 0.2816, 0.465], ["Ge", 0.2809, 0.8831, 0.6742], ["O", 0.5378, 0.8852, 0.2546], ["Ta", 0.4457, 0.2447, 0.7301], ["O", 0.0694, 0.3748, 0.7747], ["Ta", 0.6291, 0.6275, 0.8666], ["O", 0.1858, 0.9797, 0.4593], ["O", 0.6211, 0.2827, 0.6854], ["O", 0.9216, 0.3824, 0.9426], ["Ta", 0.2834, 0.1095, 0.5001], ["O", 0.2351, 0.6038, 0.2168], ["O", 0.0041, 0.26, 0.142], ["O", 0.7373, 0.9621, 0.6547], ["O", 0.4624, 0.6389, 0.8282], ["O", 0.0468, 0.7085, 0.4761], ["O", 0.5979, 0.1039, 0.5071], ["O", 0.7508, 0.7287, 0.1693], ["O", 0.6821, 0.7581, 0.7892], ["O", 0.9697, 0.3754, 0.5119], ["O", 0.1517, 0.9064, 0.0269], ["Ta", 0.138, 0.2276, 0.7566], ["O", 0.7908, 0.3542, 0.1565], ["O", 0.0774, 0.8512, 0.2882], ["Ta", 0.8097, 0.6137, 0.2815], ["O", 0.9643, 0.0021, 0.0025], ["O", 0.4113, 0.4073, 0.7204], ["O", 0.1467, 0.1817, 0.613], ["O", 0.537, 0.1062, 0.7347], ["O", 0.6484, 0.9222, 0.0648], ["O", 0.0954, 0.4573, 0.1035], ["O", 0.8675, 0.9385, 0.1665], ["O", 0.1697, 0.8091, 0.6006]]}, "run_times": ["r²SCAN and HSE06 on the channel's crystal in our DFT code (4 atoms): 11 s on 16 vCPUs (Intel Xeon).", "melt, quench and vibrations of the glass with PET-MAD, 6 runs (100 atoms): 2,168 to 2,248 s each on 4 vCPUs (AMD EPYC).", "r²SCAN relaxation of the glass in our DFT code, 6 runs (100 atoms): 132 to 803 s each on 16 vCPUs (AMD EPYC, Intel Xeon).", "levels of the glass in our DFT code, once with HSE06 and twice with dielectric-dependent PBE0, 6 runs (100 atoms): 270 to 568 s each on 16 vCPUs (AMD EPYC, Intel Xeon).", "melt and quench of the insulator on the channel with PET-MAD, 10 runs (284 atoms): 1,130 to 1,879 s each on 16 vCPUs (AMD EPYC).", "r²SCAN relaxation of the stack in our DFT code, 10 runs (374 atoms): 393 to 1,088 s each on 16 vCPUs (AMD EPYC, Intel Xeon)."]}